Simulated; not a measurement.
{"formula": "Y2AgSi2", "space_group": "P4/mbm", "property": "electric field gradients and quadrupole couplings", "method": {"name": "r²SCAN", "program": "dft", "known_error": "In our tests on 74 crystals, 83 quadrupole couplings of various elements lay typically 10% from the measured ones, and within 25% four times in five, though small ones can be far off."}, "notes": ["The gradients are for atoms at rest. Vzz is the tensor's principal value of largest size."], "caution": "Some of these results are doubtful; see the notes after them.", "values": {"sites": {"Y": {"Vzz_1e21_V_per_m2": 4.78, "asymmetry": 0.84}, "Ag": {"Vzz_1e21_V_per_m2": 0.25, "asymmetry": 0.0, "Vzz_axis": "along c"}, "Si": {"Vzz_1e21_V_per_m2": -3.85, "asymmetry": 0.28}}}, "structure": {"cell": {"a": 6.994, "c": 4.266}, "sites": [["Y", "4g", 0.1766, 0.6766, 0], ["Ag", "2b", 0, 0, 0.5], ["Si", "4h", 0.3797, 0.8797, 0.5]], "relaxed_in": "r²SCAN", "starting_structure": "a calculated one from the Open Quantum Materials Database"}, "ground_state": {"method": "r²SCAN", "program": "dft", "energy_above_hull_meV_per_atom": 38, "magnetic_order": "none"}, "notes_on_the_results": {"notes": ["At Ag, a coarser mesh of k-points changes the gradient by 18%.", "By Löwdin's projections, Ag's d orbitals hold 9.73 electrons, and dxy + dx²−y² − (dxz + dyz)/2 − dz² is −0.04, with z along the axis of Vzz. These counts move charge from anions to cations, so they compare only between sites with like neighbours, and to about 0.03 electron. A positive imbalance makes Vzz more positive, but uneven p orbitals, which aren't counted, often outweigh it.", "At Y and Si, a coarser mesh of k-points may change the gradient by up to a quarter, or by 0.04 × 10²¹ V/m² where it is small.", "Where the asymmetry is near 1, Vzz's sign and axis say little."]}, "run_times": {"this_property": ["r²SCAN single point with electric field gradients (10 atoms, 1,944 k-points): 12 s on 16 vCPUs (AMD EPYC).", "r²SCAN single point with electric field gradients (10 atoms, 882 k-points): 21 s on 4 vCPUs (AMD EPYC).", "r²SCAN single point (10 atoms, 400 k-points): 13 s on 4 vCPUs (AMD EPYC).", "Together these used 5.5 vCPU-minutes."]}}